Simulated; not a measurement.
{"series": "Ions by the loss of F from fluoroalkyl iodides, in the gas", "what_changes": "the fluoroalkyl group", "about": "These values are gathered from the members' own records, and the series may have further members that aren't given here. A pair of members is compared in the methods that have both. The methods disagree on it if two put it in opposite orders, each by more than any stated margin, and it's otherwise too close to tell if one is within that margin. Signs are counted likewise. A percentage is null where the mean size is within the margin. Agreement between methods doesn't show that they're right.", "quantities": [{"quantity": "the threshold at 0 K of dissociative attachment, with the electron on what is lost, in eV", "methods_and_checks": ["A threshold is the least energy that an electron has to bring for the parts at rest, with no barrier or resonance calculated, and a negative one means that the step gives out energy. Single points in PySCF, in a triple-zeta basis with diffuse functions (quadruple zeta for CCSD(T)), on ωB97X-D3(BJ) structures, with a shared spin–orbit shift and, unless the value is vertical, zero-point energy. A member may never have been made. Each ion has the lowest form that any start reached. Other isomers weren't searched for, and may lie lower. Thresholds of attachment aren't checked against measurements."], "members": [{"member": "e⁻ + CF3I → CF2I + F⁻", "ωB97M-V": 1.84, "PBE0-D3(BJ)": 1.76, "r²SCAN-D4": 1.69, "B2GP-PLYP-D3(BJ)": 1.66, "CCSD(T)": 1.78}, {"member": "e⁻ + CF3CH2I → CH2ICF2 + F⁻", "ωB97M-V": 1.89, "PBE0-D3(BJ)": 1.77, "r²SCAN-D4": 1.68, "B2GP-PLYP-D3(BJ)": 1.73, "CCSD(T)": 1.88}, {"member": "e⁻ + C2F5I → CF2ICF2 + F⁻", "ωB97M-V": 1.93, "PBE0-D3(BJ)": 1.82, "r²SCAN-D4": 1.76, "B2GP-PLYP-D3(BJ)": 1.76, "CCSD(T)": 1.91}, {"member": "e⁻ + C2F5I → CF3CFI + F⁻", "ωB97M-V": 1.56, "PBE0-D3(BJ)": 1.48, "r²SCAN-D4": 1.45, "B2GP-PLYP-D3(BJ)": 1.4, "CCSD(T)": 1.51}, {"member": "e⁻ + n-C3F7I → CF3CF2CFI + F⁻", "ωB97M-V": 1.51, "PBE0-D3(BJ)": 1.42, "r²SCAN-D4": 1.4, "B2GP-PLYP-D3(BJ)": 1.35}, {"member": "e⁻ + n-C3F7I → CF3CFCF2I + F⁻", "ωB97M-V": 1.58, "PBE0-D3(BJ)": 1.47, "r²SCAN-D4": 1.42, "B2GP-PLYP-D3(BJ)": 1.43}, {"member": "e⁻ + i-C3F7I → CF3CFICF2 + F⁻", "ωB97M-V": 1.87, "PBE0-D3(BJ)": 1.74, "r²SCAN-D4": 1.68, "B2GP-PLYP-D3(BJ)": 1.69}, {"member": "e⁻ + i-C3F7I → CF3CICF3 + F⁻", "ωB97M-V": 1.12, "PBE0-D3(BJ)": 1.03, "r²SCAN-D4": 0.98, "B2GP-PLYP-D3(BJ)": 0.96}], "agreement": {"margin": 0.05, "all methods": {"on_each_member's_sign": {"agree": 8, "disagree": 0}, "on_each_pair's_order": {"agree": 21, "disagree": 0, "too_close_to_tell": 7}}, "PBE0-D3(BJ) against ωB97M-V": {"on_each_member's_sign": {"agree": 8, "disagree": 0}, "on_each_pair's_order": {"agree": 21, "disagree": 0, "too_close_to_tell": 7}, "mean_difference": -0.101, "mean_absolute_difference_as_percent_of_the_mean_size": 6.1, "mean_absolute_difference_in_changes_between_members_as_percent_of_their_mean_size": 7.2}, "r²SCAN-D4 against ωB97M-V": {"on_each_member's_sign": {"agree": 8, "disagree": 0}, "on_each_pair's_order": {"agree": 21, "disagree": 0, "too_close_to_tell": 7}, "mean_difference": -0.155, "mean_absolute_difference_as_percent_of_the_mean_size": 9.3, "mean_absolute_difference_in_changes_between_members_as_percent_of_their_mean_size": 13.7}, "B2GP-PLYP-D3(BJ) against ωB97M-V": {"on_each_member's_sign": {"agree": 8, "disagree": 0}, "on_each_pair's_order": {"agree": 22, "disagree": 0, "too_close_to_tell": 6}, "mean_difference": -0.165, "mean_absolute_difference_as_percent_of_the_mean_size": 9.9, "mean_absolute_difference_in_changes_between_members_as_percent_of_their_mean_size": 3.9}, "CCSD(T) against ωB97M-V": {"on_each_member's_sign": {"agree": 4, "disagree": 0}, "on_each_pair's_order": {"agree": 4, "disagree": 0, "too_close_to_tell": 2}, "mean_difference": -0.035, "mean_absolute_difference_as_percent_of_the_mean_size": 1.9, "mean_absolute_difference_in_changes_between_members_as_percent_of_their_mean_size": 15.5}}}, {"quantity": "the threshold at 0 K of dissociative ionisation, in eV", "methods_and_checks": ["A threshold is the least energy that an electron has to bring for the parts at rest, with no barrier or resonance calculated, and a negative one means that the step gives out energy. Single points in PySCF, in a triple-zeta basis with diffuse functions (quadruple zeta for CCSD(T)), on ωB97X-D3(BJ) structures, with a shared spin–orbit shift and, unless the value is vertical, zero-point energy. A member may never have been made. Each ion has the lowest form that any start reached. Other isomers weren't searched for, and may lie lower. The check that follows covers only the members that are marked as within it. On 16 measured thresholds of dissociative ionisation (of halomethanes, three hydrides and three carbonyls), ωB97M-V is off by a mean of 0.25 eV (2.1%), which passes the limit of 3% that was set beforehand, as do its trends."], "members": [{"member": "e⁻ + CF3I → CF2I⁺ + F + 2 e⁻", "note": "It's within the check.", "ωB97M-V": 13.19, "PBE0-D3(BJ)": 13.13, "r²SCAN-D4": 13.15, "B2GP-PLYP-D3(BJ)": 13.09, "CCSD(T)": 13.19}, {"member": "e⁻ + CF3CH2I → CH2ICF2⁺ + F + 2 e⁻", "note": "It's within the check.", "ωB97M-V": 12.9, "PBE0-D3(BJ)": 12.77, "r²SCAN-D4": 12.79, "B2GP-PLYP-D3(BJ)": 12.83, "CCSD(T)": 12.97}, {"member": "e⁻ + C2F5I → CF2ICF2⁺ + F + 2 e⁻", "note": "It's within the check.", "ωB97M-V": 13.72, "PBE0-D3(BJ)": 13.5, "r²SCAN-D4": 13.5, "B2GP-PLYP-D3(BJ)": 13.64, "CCSD(T)": 13.8}, {"member": "e⁻ + C2F5I → CF3CFI⁺ + F + 2 e⁻", "note": "It's within the check.", "ωB97M-V": 13.47, "PBE0-D3(BJ)": 13.34, "r²SCAN-D4": 13.34, "B2GP-PLYP-D3(BJ)": 13.32, "CCSD(T)": 13.41}, {"member": "e⁻ + n-C3F7I → CF3CF2CFI⁺ + F + 2 e⁻", "note": "It's within the check.", "ωB97M-V": 13.36, "PBE0-D3(BJ)": 13.21, "r²SCAN-D4": 13.23, "B2GP-PLYP-D3(BJ)": 13.21}, {"member": "e⁻ + n-C3F7I → CF3CFCF2I⁺ (rearranged) + F + 2 e⁻", "note": "CF3CFCF2I⁺ has 1 new C–I contact at a bonding distance (2.16 Å). So this value isn't comparable with an intact ion's.", "ωB97M-V": 13.24, "PBE0-D3(BJ)": 13.04, "r²SCAN-D4": 13.07, "B2GP-PLYP-D3(BJ)": 13.15}, {"member": "e⁻ + i-C3F7I → CF3CFICF2⁺ + F + 2 e⁻", "note": "It's within the check.", "ωB97M-V": 13.5, "PBE0-D3(BJ)": 13.28, "r²SCAN-D4": 13.29, "B2GP-PLYP-D3(BJ)": 13.41}, {"member": "e⁻ + i-C3F7I → CF3CICF3⁺ + F + 2 e⁻", "note": "It's within the check.", "ωB97M-V": 13.73, "PBE0-D3(BJ)": 13.56, "r²SCAN-D4": 13.56, "B2GP-PLYP-D3(BJ)": 13.52}], "agreement": {"margin": 0.05, "all methods": {"on_each_member's_sign": {"agree": 8, "disagree": 0}, "on_each_pair's_order": {"agree": 25, "disagree": 3}}, "PBE0-D3(BJ) against ωB97M-V": {"on_each_member's_sign": {"agree": 8, "disagree": 0}, "on_each_pair's_order": {"agree": 25, "disagree": 0, "too_close_to_tell": 3}, "mean_difference": -0.16, "mean_absolute_difference_as_percent_of_the_mean_size": 1.2, "mean_absolute_difference_in_changes_between_members_as_percent_of_their_mean_size": 19.3}, "r²SCAN-D4 against ωB97M-V": {"on_each_member's_sign": {"agree": 8, "disagree": 0}, "on_each_pair's_order": {"agree": 25, "disagree": 0, "too_close_to_tell": 3}, "mean_difference": -0.148, "mean_absolute_difference_as_percent_of_the_mean_size": 1.1, "mean_absolute_difference_in_changes_between_members_as_percent_of_their_mean_size": 20.5}, "B2GP-PLYP-D3(BJ) against ωB97M-V": {"on_each_member's_sign": {"agree": 8, "disagree": 0}, "on_each_pair's_order": {"agree": 25, "disagree": 0, "too_close_to_tell": 3}, "mean_difference": -0.117, "mean_absolute_difference_as_percent_of_the_mean_size": 0.9, "mean_absolute_difference_in_changes_between_members_as_percent_of_their_mean_size": 16.3}, "CCSD(T) against ωB97M-V": {"on_each_member's_sign": {"agree": 4, "disagree": 0}, "on_each_pair's_order": {"agree": 6, "disagree": 0}, "mean_difference": 0.0225, "mean_absolute_difference_as_percent_of_the_mean_size": 0.4, "mean_absolute_difference_in_changes_between_members_as_percent_of_their_mean_size": 17.9}}}, {"quantity": "the threshold at 0 K of dissociative attachment, with the electron on what remains, in eV", "methods_and_checks": ["A threshold is the least energy that an electron has to bring for the parts at rest, with no barrier or resonance calculated, and a negative one means that the step gives out energy. Single points in PySCF, in a triple-zeta basis with diffuse functions (quadruple zeta for CCSD(T)), on ωB97X-D3(BJ) structures, with a shared spin–orbit shift and, unless the value is vertical, zero-point energy. A member may never have been made. Each ion has the lowest form that any start reached. Other isomers weren't searched for, and may lie lower. Thresholds of attachment aren't checked against measurements."], "members": [{"member": "e⁻ + CF3I → CF2I⁻ + F", "ωB97M-V": 2.62, "PBE0-D3(BJ)": 2.72, "r²SCAN-D4": 2.67, "B2GP-PLYP-D3(BJ)": 2.64, "CCSD(T)": 2.63}, {"member": "e⁻ + CF3CH2I → CH2ICF2⁻ (as loosely held pieces) + F", "note": "CH2ICF2⁻ has 1 stretched or broken C–I bond (3.93 Å). Without the long bond, its pieces are C2H2F2 (Hirshfeld charge -0.12) and I (Hirshfeld charge -0.88). So this value isn't comparable with an intact ion's.", "ωB97M-V": 1.68, "PBE0-D3(BJ)": 1.7, "r²SCAN-D4": 1.72, "B2GP-PLYP-D3(BJ)": 1.64, "CCSD(T)": 1.67}, {"member": "e⁻ + C2F5I → CF2ICF2⁻ (as loosely held pieces) + F", "note": "CF2ICF2⁻ has 1 stretched or broken C–I bond (3.68 Å). Without the long bond, its pieces are C2F4 (Hirshfeld charge -0.13) and I (Hirshfeld charge -0.87). So this value isn't comparable with an intact ion's.", "ωB97M-V": 2.1, "PBE0-D3(BJ)": 2.08, "r²SCAN-D4": 2.2, "B2GP-PLYP-D3(BJ)": 2.06, "CCSD(T)": 2.11}, {"member": "e⁻ + C2F5I → CF3CFI⁻ + F", "ωB97M-V": 2.63, "PBE0-D3(BJ)": 2.65, "r²SCAN-D4": 2.65, "B2GP-PLYP-D3(BJ)": 2.58, "CCSD(T)": 2.58}, {"member": "e⁻ + n-C3F7I → CF3CF2CFI⁻ + F", "ωB97M-V": 2.48, "PBE0-D3(BJ)": 2.5, "r²SCAN-D4": 2.51, "B2GP-PLYP-D3(BJ)": 2.43}, {"member": "e⁻ + n-C3F7I → CF3CFCF2I⁻ (as loosely held pieces) + F", "note": "CF3CFCF2I⁻ has 1 stretched or broken C–I bond (3.46 Å). Without the long bond, its pieces are C3F6 (Hirshfeld charge -0.15) and I (Hirshfeld charge -0.84). So this value isn't comparable with an intact ion's.", "ωB97M-V": 1.34, "PBE0-D3(BJ)": 1.31, "r²SCAN-D4": 1.4, "B2GP-PLYP-D3(BJ)": 1.28}, {"member": "e⁻ + i-C3F7I → CF3CFICF2⁻ (as loosely held pieces) + F", "note": "CF3CFICF2⁻ has 1 stretched or broken C–I bond (3.87 Å). Without the long bond, its pieces are C3F6 (Hirshfeld charge -0.16) and I (Hirshfeld charge -0.84). So this value isn't comparable with an intact ion's.", "ωB97M-V": 1.6, "PBE0-D3(BJ)": 1.56, "r²SCAN-D4": 1.63, "B2GP-PLYP-D3(BJ)": 1.55}, {"member": "e⁻ + i-C3F7I → CF3CICF3⁻ + F", "ωB97M-V": 1.58, "PBE0-D3(BJ)": 1.57, "r²SCAN-D4": 1.61, "B2GP-PLYP-D3(BJ)": 1.52}], "agreement": {"margin": 0.05, "all methods": {"on_each_member's_sign": {"agree": 8, "disagree": 0}, "on_each_pair's_order": {"agree": 26, "disagree": 0, "too_close_to_tell": 2}}, "PBE0-D3(BJ) against ωB97M-V": {"on_each_member's_sign": {"agree": 8, "disagree": 0}, "on_each_pair's_order": {"agree": 26, "disagree": 0, "too_close_to_tell": 2}, "mean_difference": 0.0075, "mean_absolute_difference_as_percent_of_the_mean_size": 1.6, "mean_absolute_difference_in_changes_between_members_as_percent_of_their_mean_size": 8.0}, "r²SCAN-D4 against ωB97M-V": {"on_each_member's_sign": {"agree": 8, "disagree": 0}, "on_each_pair's_order": {"agree": 26, "disagree": 0, "too_close_to_tell": 2}, "mean_difference": 0.045, "mean_absolute_difference_as_percent_of_the_mean_size": 2.2, "mean_absolute_difference_in_changes_between_members_as_percent_of_their_mean_size": 4.5}, "B2GP-PLYP-D3(BJ) against ωB97M-V": {"on_each_member's_sign": {"agree": 8, "disagree": 0}, "on_each_pair's_order": {"agree": 26, "disagree": 0, "too_close_to_tell": 2}, "mean_difference": -0.0412, "mean_absolute_difference_as_percent_of_the_mean_size": 2.3, "mean_absolute_difference_in_changes_between_members_as_percent_of_their_mean_size": 4.0}, "CCSD(T) against ωB97M-V": {"on_each_member's_sign": {"agree": 4, "disagree": 0}, "on_each_pair's_order": {"agree": 5, "disagree": 0, "too_close_to_tell": 1}, "mean_difference": -0.01, "mean_absolute_difference_as_percent_of_the_mean_size": 0.9, "mean_absolute_difference_in_changes_between_members_as_percent_of_their_mean_size": 5.9}}}]}